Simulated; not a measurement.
{"formula": "MgZnSe2", "space_group": "I-42d", "property": "point defect", "of": {"defect": "Li on Zn's site"}, "method": {"name": "DD-RSH-CAM supercell at one k-point, with the atoms held where r²SCAN+rVV10 left them after a search in PBEsol, and corrected for its size", "program": "VASP 6.6.1, with our DFT code for the band gap and the permittivities, and pydefect 0.10.1 for the correction", "known_error": "Four deep acceptors' levels were 0.4 to 1.2 eV deeper than measured."}, "notes": ["Charges from +1 to −1 were calculated, in a supercell of 48 atoms whose images lie 10.8 Å apart. There, at one mean-value k-point, away from Γ, VASP relaxed seven defect structures with PBEsol, and then, with r²SCAN+rVV10, the best at each charge that the defect held. A relaxation stops, often at its first step in the second functional, once it is predicted to gain under 4 meV more in the first or 8 meV in the second, and that gain is counted. One that runs out of steps may have up to 50 meV left. The size correction (after Kumagai and Oba) uses a static permittivity of 7.8 to 7.9 by axis.", "This Li has no valence electron left to give once the defect's charge is −1, so at +1 the further holes are on the host's atoms, some of which may have formed a new bond. Only the nearest neighbours are listed, so longer bonds may be left out.", "The remaining notes are on the crystal's structure and ground state.", "The gap in r²SCAN+rVV10 is typically 20 to 30% too narrow, by our tests."], "caution": "Some of these results are doubtful; see the notes after them.", "structure": {"cell": {"a": 5.8, "c": 11.514}, "sites": [["Mg", "4a", 0, 0, 0], ["Zn", "4b", 0, 0, 0.5], ["Se", "8d", 0.2657, 0.25, 0.125]], "relaxed_in": "r²SCAN+rVV10", "starting_structure": "a calculated one from the Alexandria database"}, "values": {"host_band_gap_eV": 3.84, "stable_charges": [1, -1], "further_charges_may_be_stable": true, "transition_levels": [{"charges": "+1/-1", "above_valence_band_eV": 0.64, "below_conduction_band_eV": 3.2}]}, "ground_state": {"method": "r²SCAN+rVV10", "program": "our DFT code", "energy_above_hull_meV_per_atom": 25, "magnetic_order": "none"}, "notes_on_the_results": {"notes": ["VASP then ran DD-RSH-CAM on three of the defect's structures and on the perfect cell, with the atoms held. Those are the states that were stable in r²SCAN or might become so, and the hybrid hasn't tested any other charge. The valence-band top is the perfect cell's highest level, moved by r²SCAN's step from its k-point to the true top, and the gap of 3.8 eV is DD-RSH-CAM's by our DFT code. DD-RSH-CAM's share of exact exchange falls from 100% at short range to 19% at long range, which is the inverse of the crystal's electronic permittivity, and is half way between at 0.4 Å.", "As the Fermi level rises through the gap, the defect's charge goes from +1 to −1. (+1/−1) lies 0.64 eV above the valence-band top and 3.20 eV below the conduction-band bottom. It takes more than one electron at once, but there the charge 0 lies 0.06 eV higher, so near that a negative U isn't shown.", "Counting from the valence-band top, the study from r²SCAN+rVV10's energies, in HSE06's gap of 3.1 eV, has (0/−1) at 0.61 eV. That puts (0/−1) 2.45 eV below HSE06's conduction-band bottom. That study's energy at a charge of 0 isn't plain r²SCAN's, whose self-interaction tends to spread a carrier. The trapped hole's energy is taken from its orbital, as calculated in the same structure without that carrier.", "At a charge of −1, it has 4 Se at 2.49 Å, where Zn had 4 Se at 2.45 Å. At a charge of +1, it has 4 Se at 2.38 to 2.56 Å, where Zn had 4 Se at 2.45 Å, and lies 0.5 Å off the site, and 2 Se atoms have moved 0.8 Å off their sites.", "At a charge of +1, DD-RSH-CAM leaves a force of 0.9 eV/Å, net of any in the perfect cell, on an atom, so that state might gain up to some tenths of an eV by relaxing. With self-interaction taken out, the study in r²SCAN traps a hole 0.61 eV from the valence-band top, at a charge of 0. Methods can differ by half an eV or more on such a carrier, even on one structure.", "No starting structure put a second hole into the first one's distortion, so a state with two may lie lower than any here, which would deepen its level or add one.", "Another form of this crystal is 1 meV per atom lower, so this one may be unstable to a distortion that this supercell can't hold."]}, "run_times": {"this_property": ["Our DFT code, r²SCAN DFPT permittivity and Born charges with their ground state (8 atoms, 75 k-points, further k-points of its own for the field's response): 34 s on 4 vCPUs (AMD EPYC).", "Our DFT code, RPA@r²SCAN dielectric matrix at one q-point with its ground state (8 atoms, 4 k-points, 808 empty bands, 150 eV screening cutoff): 17 s on 16 vCPUs (AMD EPYC).", "Our DFT code, DD-RSH-CAM single point (8 atoms, 75 k-points): 50 s on 16 vCPUs (AMD EPYC).", "Our DFT code, r²SCAN single point, 2 runs (8 atoms): 7 s (75 k-points) and 12 s (200 k-points) on 4 vCPUs (AMD EPYC).", "Our DFT code, r²SCAN single point with band energies, 3 runs (8 atoms): from 9 s (75 k-points, bands at 3 k-points) to 16 s (75 k-points, bands at 49 k-points) on 4 vCPUs (AMD EPYC), summing to 34 s.", "Our DFT code, HSE06 single point (8 atoms, 75 k-points): 32 s on 16 vCPUs (AMD EPYC).", "Our DFT code, r²SCAN DFPT Γ-point phonons, permittivity and Born charges with their ground state (8 atoms, 75 k-points, further k-points of its own for the field's response): 28 s on 16 vCPUs (AMD EPYC).", "pydefect, finite-size charge corrections, 14 runs: 2 to 4 s each on 4 vCPUs (AMD EPYC), summing to 45 s.", "Its runs, timed or not, include those on the perfect crystal, and the semilocal search for the defect's structures."]}}